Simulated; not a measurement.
{"formula": "MnFe2Zn", "space_group": "P4/mmm", "property": "orbital make-up of the electronic states", "method": {"name": "r²SCAN, with Löwdin's projections of the states", "program": "our DFT code", "known_error": "In our tests on 61 crystals, our DFT code and VASP agreed within 0.05 eV on a centre and 1 point on a share nine times in ten, but another choice of orbitals often changes a share by 10 to 60% of itself, and typically moves a centre by 0.1 eV, or by 0.3 for an early metal's d and 0.7 for a metal's p."}, "notes": ["Our DFT code projects the states on free atoms' orbitals, made orthogonal by Löwdin's method, and our own script averages over energy, so counts and shares are approximate.", "A shell's centre is the mean energy of the middle 80% of its filled states, over all its element's atoms, and its marks are the means around their 10% and 90% points. Its count includes its share of the bonds, so a formally empty shell has one too.", "In our tests against measurement (in arXiv:1505.05245 and arXiv:2007.11150), r²SCAN put the d states of Zn and Cd 1.6 to 3.2 eV too high.", "Energies are from the Fermi level, and states are counted down to −12 eV, or −17 for Zn 3d. A shell may have gaps between its marks, so its centre is a mean and needn't be a level. Weight in a distant band can pull a mark far out, and the centre too.", "Densities of states are of both spins, and are converged to about 5%, except beside narrow peaks and in dips. Those at the Fermi level are averaged over about 0.1 eV, so beside a steep edge they take in its tail.", "The rest of the states lies in shells that aren't named, such as most elements' outer s, or in no orbital, as between the atoms. Most metals' empty p shells aren't projected on, so their neighbours' counts and shares take in part of that weight.", "The remaining notes are on the crystal's structure and ground state.", "r²SCAN puts the magnetic metals Cr, Fe and Co too low in energy beside many of their compounds, so one that has been made can seem unstable, most of all where that element is among its competing phases.", "r²SCAN can give a metal moments that are too large, or that the real one lacks, and can choose the wrong order."], "structure": {"cell": {"a": 2.547, "c": 7.971}, "sites": [["Mn", "1a", 0, 0, 0], ["Fe", "2h", 0.5, 0.5, 0.2545], ["Zn", "1b", 0, 0, 0.5]], "relaxed_in": "r²SCAN", "starting_structure": "a calculated one from the Alexandria database"}, "values": {"filled_shells": {"Mn 3d": {"electrons_per_atom": 5.7, "centre_eV": -2.26, "lower_mark_eV": -4.3, "upper_mark_eV": -0.8}, "Fe 3d": {"electrons_per_atom": 6.8, "centre_eV": -2.49, "lower_mark_eV": -4.3, "upper_mark_eV": -0.7}, "Zn 3d": {"electrons_per_atom": 10.0, "centre_eV": -7.6, "lower_mark_eV": -8.1, "upper_mark_eV": -7.0}}, "states_at_the_fermi_level_per_eV_per_atom": 0.63, "mean_states_per_eV_per_atom_in_ranges_from_the_fermi_level": {"−1.5 to 0 eV": 1.09, "−0.3 to 0 eV": 0.74, "0 to 0.3 eV": 0.49, "0 to 1.5 eV": 0.59}, "shares_at_the_fermi_level_percent": {"Fe 3d": 65, "Mn 3d": 14, "the rest": 20}, "states_at_the_fermi_level_per_eV_per_atom_of_its_element": {"Mn 3d": 0.36, "Fe 3d": 0.82, "Zn 3d": 0.012}}, "ground_state": {"method": "r²SCAN", "program": "our DFT code", "energy_above_hull_meV_per_atom": 129, "magnetic_order": "ferromagnetic"}, "notes_on_the_results": {"notes": ["Within 1.5 eV of the Fermi level the density of states, per eV and atom and averaged over about 0.1 eV, is highest (1.60) at −1.35 eV. Within 1.5 eV of the Fermi level it is lowest (0.38) at +0.40 eV."]}, "run_times": {"this_property": ["Our DFT code, r²SCAN single point with density of states (4 atoms, 980 k-points, 6,084-point k-mesh for the density of states, spin-polarised): 22 s on 16 vCPUs (AMD EPYC)."]}}